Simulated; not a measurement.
{"formula": "Ca3Ti2Si4O14", "space_group": "C2/c", "property": "relaxed structure and formation energy", "method": {"name": "r²SCAN+U (U = 1.4 eV on Ti)", "program": "dft", "known_error": "On oxides and halides with a U in our tests, it missed measured formation enthalpies by 0.03 eV per atom and volumes by 1% on average. Its competing phases and elements may have used any of our builds. Put on one zero, their energies agreed within 0.13 meV per atom in nine of ten, but about one magnetic run in fifty ended in another state."}, "notes": ["A learned potential took the relaxation's first steps, and DFT finished it. No distortion of lower symmetry was looked for, except any that an order of spins or orbitals brings, so the crystal may be unstable against one.", "The hull is built from a list of measured and predicted phases of these elements, in the same method. Most of those were relaxed by a learned potential and then loosely by DFT, which in a few left the potential's cell as it was.", "The energies of the metals with a U, and of O₂, F₂ and Cl₂, each have a shift that is fitted to measured formation enthalpies.", "A label such as Ca1 counts that element's sites, in the structure's order.", "The formation energy is relative to fcc Ca, Ti's fitted energy, diamond Si and O₂'s fitted energy.", "Our list of phases has no other structure of this formula, so none was compared.", "The relaxed crystal is itself among the listed phases, one from the Materials Project.", "In our tests on six oxides and oxyhalides of Ti or V with one d electron, the gap in r²SCAN with a U was 0.1 to 0.7 eV too narrow in three, but about 0.8 too wide in the three whose measured gaps are only 0.1 to 0.2 eV.", "r²SCAN+U can choose the wrong magnetic order, or give one to a crystal that really has none.", "A U can give moments to a compound with one d electron that really has none, as it does the metal SrVO₃, and VO₂, whose ions really pair."], "caution": "Some of these results are doubtful; see the notes after them.", "values": {"formation_energy_eV_per_atom": -3.275, "energy_above_hull_meV_per_atom": 54, "band_gap_eV": 1.57, "gap_is_direct": true, "least_direct_gap_eV": 1.57, "density_g_per_cm3": 3.34, "volume_Å3_per_atom": 11.95, "magnetic_order": "ferromagnetic", "kind_of_order_is_decided_in_this_method": false, "net_moment_μB_per_formula_unit": 2.0, "dimensions_of_bonding": 3, "is_polar": false, "nearest_neighbours_Å": {"Si–O": 1.6, "Ti–O": 1.91, "Ca–O": 2.23}, "neighbours": {"Ca1": "6 O (2 at 2.34, 2 at 2.37 and 2 at 2.81 Å) [2 more O at 3.12 Å]", "Ca2": "8 O at 2.23 to 2.98 Å", "Ti1 and Ti2": "6 O at 1.91 to 2.20 Å [TiO₆ octahedron, uneven bonds, angles 83 to 106°]", "Si1 and Si2": "4 O at 1.60 to 1.67 Å [SiO₄ tetrahedron, angles 102 to 120°]", "O1": "1 Si at 1.60 Å, 1 Ti at 2.08 Å (Si–O–Ti 112°) and 1 Ca at 2.37 Å", "O2": "2 Ti at 1.91 and 1.96 Å (102° apart) and 1 Ca at 2.23 Å", "O3": "1 Si at 1.62 Å, 1 Ti at 2.20 Å and 2 Ca at 2.34 and 2.52 Å", "O4": "1 Si at 1.61 Å, 2 Ti at 2.13 and 2.17 Å and 1 Ca at 2.53 Å", "O5": "2 Si at 1.65 and 1.67 Å (123° apart) and 1 Ca at 2.60 Å", "O6": "1 Si at 1.60 Å and 3 Ca (1 at 2.36, 1 at 2.42 and 1 at 2.81 Å)", "O7": "2 Si at 1.66 Å (126° apart) and 2 Ca at 2.68 and 2.98 Å"}, "shortest_distances_of_other_pairs_Å": {"Si–Si": 2.92, "Ti–Ti": 2.99, "Ti–Si": 3.08, "Ca–Si": 3.3, "Ca–Ti": 3.42, "Ca–Ca": 3.6}, "lowest_mixture_of_other_formulas": [{"formula": "Ca3Ti2Si3O12", "space_group": "Ia-3d", "share_of_atoms": 0.87, "formation_energy_eV_per_atom": -3.361, "structure_is_from": "the Materials Project"}, {"formula": "SiO2", "space_group": "P3_221", "share_of_atoms": 0.13, "formation_energy_eV_per_atom": -3.12, "structure_is_from": "the Materials Project"}], "energy_above_that_mixture_meV_per_atom": 54}, "structure": {"cell": {"a": 17.005, "b": 7.718, "c": 10.076, "beta": 123.73}, "sites": [["Ca", "4e", 0, 0.3379, 0.25], ["Ca", "8f", 0.2001, 0.0359, 0.4636], ["Ti", "4a", 0, 0, 0], ["Ti", "4e", 0, 0.7902, 0.25], ["Si", "8f", 0.1275, 0.3478, 0.6459], ["Si", "8f", 0.1769, 0.288, 0.1526], ["O", "8f", 0.0531, 0.4127, 0.6856], ["O", "8f", 0.0709, 0.0269, 0.726], ["O", "8f", 0.0886, 0.2089, 0.5025], ["O", "8f", 0.0996, 0.1705, 0.0045], ["O", "8f", 0.1687, 0.49, 0.091], ["O", "8f", 0.1823, 0.2868, 0.3158], ["O", "8f", 0.2223, 0.282, 0.8187]], "relaxed_in": "r²SCAN+U (U = 1.4 eV on Ti)", "before_relaxation": {"source": "a calculated one from the Materials Project", "space_group": "C2/c", "cell": {"a": 17.296, "b": 7.767, "c": 10.106, "beta": 123.62}, "sites": [["Ca", "4e", 0, 0.3502, 0.25], ["Ca", "8f", 0.2001, 0.0364, 0.4644], ["Ti", "4a", 0, 0, 0], ["Ti", "4e", 0, 0.8027, 0.25], ["Si", "8f", 0.1263, 0.3439, 0.6456], ["Si", "8f", 0.1772, 0.2898, 0.1554], ["O", "8f", 0.0534, 0.4065, 0.6877], ["O", "8f", 0.0742, 0.0297, 0.7293], ["O", "8f", 0.0846, 0.2073, 0.4974], ["O", "8f", 0.1011, 0.1692, 0.0072], ["O", "8f", 0.1671, 0.4921, 0.0914], ["O", "8f", 0.1828, 0.2876, 0.3201], ["O", "8f", 0.2217, 0.2736, 0.8149]]}}, "notes_on_the_results": {"notes": ["Through its 6 O, Ca1 shares edges with 2 Ca and 1 Ti, and corners with 2 Ca (Ca–O–Ca 112°), 2 Ti and 6 Si. Through its 8 O, Ca2 shares edges with 3 Ca, 2 Ti and 2 Si, and corners with 1 Ca, 1 Ti and 6 Si. Through its 6 O, Ti1 shares edges with 2 Ca and 2 Ti, and corners with 4 Ca and 4 Si. Through its 6 O, Ti2 shares edges with 3 Ca and 2 Ti, and corners with 4 Si. Through its 4 O, Si1 shares corners with 6 Ca, 2 Ti and 2 Si (Si–O–Si 123 to 126°). Through its 4 O, Si2 shares edges with 2 Ca, and corners with 3 Ca, 2 Ti and 2 Si (Si–O–Si 123 to 126°).", "The magnetic order is undecided, since the lowest states are too close to rank with confidence.", "Occupations of the d shells' natural orbitals, out of 1 for each spin, with U = 1.4 eV on Ti: Ti1, majority 0.99, 0.27, 0.16, 0.14, 0.13 and minority 0.24, 0.15, 0.12, 0.11, 0.05; Ti2, majority 0.96, 0.25, 0.18, 0.12, 0.10 and minority 0.23, 0.17, 0.11, 0.09, 0.07.", "The electrons with a U may settle in several states, and this is the lowest that a search found in this cell.", "The band gap is direct, at Γ. Both edges of the gap belong to the majority spin."]}, "run_times": {"relaxation_and_ground_state": ["The learned potential PET-MAD, first guess at the structure, which DFT may not use (46 atoms): 15 s on 4 vCPUs (Intel Xeon).", "r²SCAN+U single point, 20 runs (spin-polarised): from 13 s (46 atoms, 16 k-points, light settings) to 1.8 min (46 atoms, 72 k-points) on 16 vCPUs (AMD EPYC), summing to 11 min.", "r²SCAN+U single point (46 atoms, 16 k-points, light settings): 23 s on 4 vCPUs (AMD EPYC).", "r²SCAN+U search for the lowest filling of the orbitals, 2 runs (46 atoms, 9 k-points, spin-polarised, light settings): 18 to 82 s each on 16 vCPUs (AMD EPYC).", "r²SCAN+U relaxation (46 atoms, 24 k-points, spin-polarised, 7 steps): 44 s on 16 vCPUs (AMD EPYC).", "r²SCAN+U single point with band energies, 2 runs (46 atoms, 72 k-points, spin-polarised): 43 s (bands at 5 k-points) and 71 s (bands at 47 k-points) on 16 vCPUs (AMD EPYC).", "Together these used 4.0 vCPU-hours."]}}